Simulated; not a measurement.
{"step": "Ru(tmm)(CO)3* → Ru(tmm)(CO)2* + CO*", "covered_by": "CO*, 12 in the cell, or 7.5 a nm²", "abbreviations": {"tmm": "trimethylenemethane, C4H6"}, "face": "Ru(0001)", "about": "Part of a network of reactions for the thermal atomic layer deposition of Ru on itself. The slab was cut from the crystal at rev-vdW-DF2's lattice (a = 2.711, c = 4.276 Å), and is 6.4 Å thick, with its lowest 50% of atoms held. In rev-vdW-DF2's tests of this slab with Cl, CO and an adatom, a finer k-mesh than the energies' moved an energy of adsorption by up to 0.01 eV (0.5%), a wider cell (where the site was the same) by 0.01 eV (0.6%), and more held layers by 0.07 eV (3.3%), where the percentages are of those energies' mean size.", "method": "Plane-wave PAW DFT in our DFT code. rev-vdW-DF2 made the structures and vibrations, from starts that learned potentials proposed, and r²SCAN+rVV10, optB88-vdW and RPBE are single points on those structures. optB88-vdW is close kin to rev-vdW-DF2, so their agreement shows little. RPBE has no dispersion, so it binds large fragments too weakly, to the slab and to each other. A star marks what is adsorbed. Energies are electronic, with no zero-point energy unless they say so. PET-MAD ran with D3 dispersion. The slab is Ru100, with its lowest 50 atoms held, in a cell of 1.59 nm² by 25 Å, with a dipole correction. Its k-mesh is 2×2 shifted for structures and 3×3 shifted for energies, which are extrapolated from a Gaussian smearing of 0.2 eV. Each energy had a search for lower electronic states. rev-vdW-DF2's also tested for a magnet, and the other methods have spin only where it found one. In a bond or a structure the slab's atoms are marked (s) and the layer's (l), and z is from the slab's highest atom under the layer alone. Atoms count as bonded within 1.22 times the sum of their covalent radii plus 0.1 Å, and hollows of different stacking aren't told apart. Wavenumbers are with the slab held still, so by the reduced mass the stretch of a bond to one of its atoms is too low, by up to about half where that atom is much the lighter. The layer is held still too, so the stretch of a heavy atom's bond to one of its light atoms can be several times too low. The layer's copies are spectators, and whatever the equation names is added to them. Every structure has that same count, which stay whole on the slab but are arranged anew, and its energy is taken against the layer alone, as its own search arranged it, which needn't be the lowest way. What is added can squeeze the spectators into the rest of a small cell, which can cost more than on a wide face at this coverage. Only a metal atom that is added, bare or in a complex, may bond to spectators, and not if one of its ligands is their like. Any other bond to one counts as another species, and so as another step. Whether such a layer would form, or last at a process's temperature, isn't tested here. Each reactant and product is at its lowest found, in a cell of its own with the whole layer. But Ru(tmm)(CO)3* was sought by landing the free molecule, so a lower form may lie behind a barrier. A path may pass through such a form, and the values still count from the given one.", "the_layer_alone_in_rev-vdW-DF2": {"copies_by_their_bonds": {"C to 1 Ru": 9, "C to 3 Ru": 3}}, "search": "The learned potential PET-MAD began 18 scans and 40 guesses with the bonds half made, tried tops in 64 further arrangements of the spectators, and refined the lowest. DFT tried 3 of its lowest paths, and a lower one may exist. Moves between sites, of the spectators too, are taken to be faster than the step.", "known_errors": ["Against 15 barriers of small molecules on Ru, Rh, Ir and NiAl, derived from measurements (three are those of functionals that match molecular beams, one of them RPBE), the mean absolute error was 0.41 eV (46% of the mean size) in rev-vdW-DF2, 0.50 (55%) in r²SCAN+rVV10, 0.35 (39%) in optB88-vdW and 0.16 (18%) in RPBE. On average rev-vdW-DF2 put the 7 from the gas 0.56 eV (77%) too low, the 5 splittings on the surface 0.29 eV (31%) too low and the 3 recombinations 0.28 eV (22%) too high. In rev-vdW-DF2, 29 differences between them of over 0.2 eV (0.87 on average) were 58% off, and 86% had the right sign. So rev-vdW-DF2 missed our pass mark (0.2 eV and 25%, with differences under 50% off and 85% right in sign). RPBE met it. Trends between faces are barely tested. No measured case had a halogen, a precursor or a large ligand, or was on Mo or a silicide.", "In all 26 whole reactions that were checked against tabulated enthalpies (of metal halides, carbonyls and RuO₄), all four methods put the way from the gaseous precursor to the film too far uphill, by a mean 1.6 to 1.9 eV a molecule (47% to 57% of the mean size). Their spread doesn't show this error, and how it's shared among the steps is unknown.", "That check is of clean faces. Among spectators only two values were checked, water's binding among O on Ru and CO's barrier to burning among O on Rh (with 0.44 of a layer, against the measured 0.5), and the mean absolute error was 0.18 eV (20% of the mean size) in rev-vdW-DF2, 0.33 (37%) in r²SCAN+rVV10, 0.18 (21%) in optB88-vdW and 0.27 (30%) in RPBE. These are too few for a pass.", "A lower arrangement may exist. A fragment that is no step's reactant has seldom had such a start.", "Of 161 random states and tops on covered faces, a search twice as long from another seed found one lower by over 0.1 eV for 29 (18%), by 1.12 eV at most, and only a higher one for 25. It found one for 1 of the 2 that had none.", "In 14 random cases with no spin in the narrower cells, VASP's r²SCAN+rVV10 gave the saddles' heights over their two ends within 0.008 eV of this program's on average (1.0% of their mean size), and 0.04 eV at worst."], "outcome": "The top is a saddle that was converged on DFT's forces, with a negative curvature along its mode. DFT relaxations from its two sides gave the structures before and after it. Those could stop at 0.05 eV/Å, so either may be a shelf and no true minimum. The Ru–C distance is already 2.63 Å in the minimum before this saddle, which is past what counts as a bond. ", "top_above_the_reactants_eV": {"covered": {"rev-vdW-DF2": 0.05, "r²SCAN+rVV10": 0.12, "optB88-vdW": 0.1, "RPBE": 0.09, "range": "0.07 eV, of values near zero (0.07 eV without RPBE)"}, "clean": {"rev-vdW-DF2": 0.26, "r²SCAN+rVV10": 0.28, "optB88-vdW": 0.24, "RPBE": 0.3}}, "top_above_the_free_molecule_eV": {"covered": {"rev-vdW-DF2": -2.66, "r²SCAN+rVV10": -3.09, "optB88-vdW": -2.23, "RPBE": 1.48, "range": "4.57 eV, 193% of their mean size (0.86 eV without RPBE)", "signs": "differ, but only by RPBE's"}, "clean": {"rev-vdW-DF2": -3.14, "r²SCAN+rVV10": -3.71, "optB88-vdW": -2.98, "RPBE": -0.78}}, "rise_of_the_top_from_the_clean_face_eV": {"rev-vdW-DF2": 0.49, "r²SCAN+rVV10": 0.62, "optB88-vdW": 0.75, "RPBE": 2.26, "range": "1.77 eV, 172% of their mean size (0.26 eV without RPBE)", "signs": "agree"}, "entrance": "PET-MAD pressed the molecule through the layer onto the slab and lifted it off in several ways, and DFT relaxed only the highest point of the lowest one or two, with the height of its centre held and springs that keep its bonds from stretching far, which can raise it. A point whose layer then moved by over 0.8 Å is passed over, so the easiest way in may be lower. It lay 5.5 Å from the slab, and at -0.13 eV against the free molecule in rev-vdW-DF2. So no clear barrier over the gas was seen, but the potential may hide one further in. The layer moved by up to 0.3 Å in that relaxation, so a point further in may lie higher.", "rates": {"about": "By transition-state theory, at kT/h over the highest in free energy of the top and the two sides, with no tunnelling, diffusion or count of equivalent paths. Where two fragments meet, a constant is per site, and is to be multiplied by both coverages. The adsorbate's atoms vibrate harmonically on a rigid slab, with imaginary modes and those under 50 cm⁻¹ raised to that, which understates the entropy of what is loosely bound. They leave out the layer's own vibrations and the entropy of its arrangements. The products apart have no energy here, so no rise to them is counted.", "°C": [200, 300, 400], "forward": {"rev-vdW-DF2_zero_point_change_to_the_top_eV": -0.04, "rev-vdW-DF2_prefactor_over_the_top_at_300_°C_per_s": "8.7e+12", "log10_rate_constant_per_s": {"rev-vdW-DF2": [12.7, 12.8, 12.8], "r²SCAN+rVV10": [12.0, 12.2, 12.3], "optB88-vdW": [12.2, 12.4, 12.5], "RPBE": [12.3, 12.4, 12.5], "range": [0.7, 0.6, 0.5], "range_without_RPBE": [0.7, 0.6, 0.5]}}, "from_the_gas": {"about": "Of an ideal gas that is trapped at every collision, and then either leaves or takes this step, on 15 sites a nm². It assumes a free way to where the path begins, which may be a ready hole in the layer, so the real chance may be orders of magnitude lower.", "collisions_per_site_and_s_at_10_Pa": [5200.0, 4700.0, 4400.0], "log10_chance_per_collision_if_the_way_in_is_free": {"rev-vdW-DF2": [0.0, 0.0, 0.0], "r²SCAN+rVV10": [0.0, 0.0, 0.0], "optB88-vdW": [0.0, 0.0, 0.0], "RPBE": [-22.2, -19.4, -17.5], "range": [22.2, 19.4, 17.5], "range_without_RPBE": [0.0, 0.0, 0.0]}}}, "in_rev-vdW-DF2": {"apart": {"Ru(tmm)(CO)3*": "Ru to 3 Ru; C to 2 Ru; H to 1 Ru; C to 1 Ru; C to 3 Ru; O to 1 Ru"}, "along_the_path": {"before": {"eV_against_the_top_on_the_structures_mesh": -0.06, "parting_Ru1–C16_Å": 2.63, "bonded": "Ru to 3 Ru; C to 3 Ru (×2); O to 1 Ru; C to 1 Ru"}, "top": {"eV_against_the_top_on_the_structures_mesh": 0.0, "parting_Ru1–C16_Å": 3.02, "bonded": "Ru to 4 Ru; C to 3 Ru (×3); O to 1 Ru"}, "after": {"eV_against_the_top_on_the_structures_mesh": -0.13, "parting_Ru1–C16_Å": 3.43, "bonded": "Ru to 4 Ru; C to 3 Ru (×3); O to 1 Ru"}}, "at_the_top": {"bonds_to_the_slab_Å": {"Ru1–Ru(s)": [2.56, 2.69, 3.04, 3.11], "C9–Ru(s)": [2.21, 2.42, 2.49], "C14–Ru(s)": [2.21, 2.23, 2.31], "O15–Ru(s)": [2.18], "C16–Ru(s)": [1.93, 2.49, 2.5]}, "own_bonds_Å": {"Ru1–C2": 2.28, "Ru1–C5": 2.14, "C2–C5": 1.42, "Ru1–C6": 2.21, "C5–C6": 1.43, "C5–C9": 1.5, "C9–H10": 1.14, "Ru1–C12": 1.9, "C12–O13": 1.15, "Ru1–C14": 2.01, "C14–O15": 1.24, "C16–O17": 1.17}, "bader_charge_e": -0.58, "bader_charges_e": {"Ru1": 0.58, "C2": -0.1, "C5": -0.05, "C6": -0.1, "C9": -0.26, "C12": 0.98, "O13": -1.07, "C14": 0.47, "O15": -1.04, "C16": 0.73, "O17": -1.06}, "work_function_eV": {"the_layer_alone": 6.45, "with_it": 6.25}, "wavenumbers_cm-1": "123i 61 70 93 112 137 146 158 178 189 194 227 265 291 320 337 354 375 405 412 428 429 456 461 486 509 637 655 733 793 833 912 948 964 1000 1154 1190 1229 1307 1356 1455 1459 1464 1840 2012 2535 2609 3059 3066 3157 3160", "to_the_nearest_spectators_Å": ["H8–O(l) 2.15", "H4–O(l) 2.33", "H11–C(l) 2.63"], "structure_Å": "Ru1 0.00 0.00 2.08; C2 1.72 0.92 3.26; H3 1.72 0.51 4.27; H4 2.68 0.91 2.74; C5 0.71 1.84 2.89; C6 -0.56 1.60 3.50; H7 -0.58 1.21 4.52; H8 -1.43 2.20 3.22; C9 0.82 2.78 1.72; H10 1.77 3.40 1.87; H11 -0.03 3.52 1.87; C12 -0.20 -1.28 3.47; O13 -0.37 -2.05 4.30; C14 -1.91 -0.35 1.55; O15 -2.94 -0.86 2.01; C16 2.08 -2.13 1.61; O17 2.29 -2.54 2.69; Ru(s) -0.67 -1.05 -0.16; Ru(s) -1.97 1.29 0.06; Ru(s) 2.02 -1.00 0.05; Ru(s) 0.74 1.46 -0.05; Ru(s) -0.61 3.68 -0.10; Ru(s) 2.06 3.68 -0.15; Ru(s) -3.35 -1.02 -0.12; Ru(s) 0.70 -3.37 -0.04; Ru(s) 3.45 -3.34 -0.09; O(l) -3.48 2.08 2.60; O(l) 4.70 2.04 2.55; C(l) 0.83 6.00 1.84"}}, "notes": ["On the clean face, the saddle's mode hardly changes the reacting Ru–C distance, so it's mainly another motion, such as a turn, a slide or an approach to the slab.", "In RPBE the reactant lies above the free molecule at this structure, so barriers and rates from that state mean little there."], "doubts": ["Some of these results are doubtful; see the notes after them."], "notes_on_the_results": {"doubts": ["In rev-vdW-DF2 1 of 5 starts of Ru(tmm)(CO)3* on the clean face didn't stay as they were. The lowest of those became Ru(tmm)(CO)2* + CO*, 0.20 eV below the given state, which may be short-lived."]}, "run_times": ["a search for a fragment's layers with the learned potential PET-MAD (162 atoms): 6,387 s on 16 vCPUs (Intel Xeon).", "anneals by molecular dynamics, and relaxations with a learned potential, and not DFT (124 atoms): 108 s on one shared H100.", "relaxations with a learned potential, and not DFT (124 atoms): 2 s on one shared H100.", "rev-vdW-DF2 relaxation of a slab in our DFT code, 4 runs (124 atoms): 232 to 694 s each on 16 vCPUs (AMD EPYC).", "rev-vdW-DF2 single point on a slab in our DFT code, with a search for lower electronic states, 3 runs (124 to 141 atoms): 62 to 3,045 s each on 16 vCPUs (AMD EPYC, Intel Xeon).", "a search for a fragment's poses with the learned potential PET-MAD (117 atoms): 906 s on 16 vCPUs (AMD EPYC).", "a search for a step's saddles with the learned potential PET-MAD, 3 runs (117 to 141 atoms): 899 to 2,236 s each on 16 vCPUs (AMD EPYC).", "a search for a fragment's poses among spectators with the learned potential PET-MAD (141 atoms): 1,887 s on 16 vCPUs (AMD EPYC).", "rev-vdW-DF2 search for a saddle and its ends in our DFT code, with the learned potential PET-MAD choosing the steps, 4 runs (141 atoms): 656 to 2,092 s each on 16 vCPUs (AMD EPYC, Intel Xeon).", "r²SCAN+rVV10 single point on a slab in our DFT code, with a search for lower electronic states, 2 runs (124 to 141 atoms): 342 to 638 s each on 16 vCPUs (AMD EPYC, Intel Xeon).", "optB88-vdW single point on a slab in our DFT code, with a search for lower electronic states, 2 runs (124 to 141 atoms): 107 to 202 s each on 16 vCPUs (AMD EPYC, Intel Xeon).", "RPBE single point on a slab in our DFT code, with a search for lower electronic states, 2 runs (124 to 141 atoms): 131 to 328 s each on 16 vCPUs (AMD EPYC, Intel Xeon).", "rev-vdW-DF2 force constants of an adsorbate by finite differences in our DFT code, 3 runs (141 atoms): 1,133 to 2,867 s each on 16 vCPUs (AMD EPYC, Intel Xeon)."]}